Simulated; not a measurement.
{"formula": "CaIn2F8", "space_group": "C2/m", "property": "relaxed structure and formation energy", "method": {"name": "r²SCAN", "program": "dft", "known_error": "On oxides and halides in our tests, it missed measured formation enthalpies by 0.07 eV per atom and volumes by 1% on average. Its competing phases and elements may have used any of our builds. Put on one zero, their energies agreed within 0.13 meV per atom in nine of ten, but about one magnetic run in fifty ended in another state."}, "notes": ["The hull is built from a list of measured and predicted phases of these elements, in the same method. Most of those were relaxed by a learned potential and then loosely by DFT, which in a few left the potential's cell as it was.", "A label such as F1 counts that element's sites, in the structure's order.", "The formation energy is relative to fcc Ca, tetragonal In and F₂ molecules.", "The gap of a halide in r²SCAN is typically 25 to 35% too narrow, by our tests."], "values": {"formation_energy_eV_per_atom": -3.097, "energy_above_hull_meV_per_atom": 100, "cohesive_energy_eV_per_atom": 4.36, "band_gap_eV": 4.59, "gap_is_direct": false, "least_direct_gap_eV": 4.81, "density_g_per_cm3": 4.49, "volume_Å3_per_atom": 14.19, "magnetic_order": "none", "dimensions_of_bonding": 3, "is_polar": false, "nearest_neighbours_Å": {"In–F": 2.01, "Ca–F": 2.19}, "neighbours": {"Ca": "6 F (2 at 2.19 and 4 at 2.29 Å) [CaF₆ octahedron, angles 80 to 100°; 2 more F at 3.05 Å]", "In": "6 F at 2.01 to 2.29 Å [InF₆ octahedron, uneven bonds, angles 71 to 116°]", "F1": "1 In at 2.01 Å and 1 Ca at 2.19 Å", "F2": "3 In (1 at 2.18, 1 at 2.26 and 1 at 2.29 Å)", "F3": "1 In at 2.01 Å and 1 Ca at 2.29 Å"}, "shortest_distances_of_other_pairs_Å": {"In–In": 3.54, "Ca–In": 3.97}, "lowest_mixture_of_other_formulas": [{"formula": "InF3", "space_group": "R-3c", "share_of_atoms": 0.727, "formation_energy_eV_per_atom": -2.804, "structure_is_from": "the Materials Project"}, {"formula": "CaF2", "space_group": "Fm-3m", "share_of_atoms": 0.273, "formation_energy_eV_per_atom": -4.245, "structure_is_from": "the Materials Project"}], "energy_above_that_mixture_meV_per_atom": 100}, "structure": {"cell": {"a": 9.916, "b": 7.458, "c": 4.3, "beta": 100.94}, "sites": [["Ca", "2a", 0, 0, 0], ["In", "4i", 0.3533, 0, 0.692], ["F", "4i", 0.1506, 0, 0.6878], ["F", "4i", 0.4147, 0, 0.2319], ["F", "8j", 0.1298, 0.2347, 0.2342]], "relaxed_in": "r²SCAN", "before_relaxation": {"source": "a calculated one from the Alexandria database", "space_group": "C2/m", "cell": {"a": 10.535, "b": 7.487, "c": 4.394, "beta": 93.03}, "sites": [["Ca", "2a", 0, 0, 0], ["In", "4i", 0.3663, 0, 0.735], ["F", "4i", 0.1739, 0, 0.7258], ["F", "4i", 0.416, 0, 0.2475], ["F", "8j", 0.1096, 0.2316, 0.2376]]}}, "notes_on_the_results": {"notes": ["DFT reaches this structure both by itself and after a learned potential has taken the relaxation's first steps. No distortion of lower symmetry was looked for, except any that an order of spins or orbitals brings, so the crystal may be unstable against one.", "Through its 6 F, Ca shares corners with 6 In. Through its 6 F, In shares edges with 2 In, and corners with 3 Ca and 2 In (In–F–In 149°).", "Another structure of this formula, one from Alexandria in space group C2/m too but with its atoms arranged differently, lies 67 meV per atom below the crystal. That structure has a formation energy of −3.164 eV per atom and 14.5 Å³ per atom, and is listed with 11 atoms in its primitive cell. On its own mesh of k-points, that structure's gap is 5.5 eV in r²SCAN.", "No moments survive from a start with parallel spins.", "The band gap is indirect, from the zone-boundary point k = (0, 0, 0.5) to Γ. The least direct gap lies at Γ. Here k is in the reciprocal axes of the conventional cell."]}, "run_times": {"relaxation_and_ground_state": ["The learned potential PET-MAD, first guess at the structure, which DFT may not use (11 atoms): 9 s on 4 vCPUs (AMD EPYC).", "r²SCAN single point, 3 runs (11 atoms): from 12 s (54 k-points, spin-polarised) to 15 s (252 k-points) on 4 vCPUs, summing to 42 s.", "r²SCAN relaxation, 3 runs (11 atoms): from 7 s (45 k-points, 2 steps) to 22 s (36 k-points, 9 steps) on 4 vCPUs, summing to 42 s.", "r²SCAN single point with band energies (11 atoms, 64 k-points, bands at 130 k-points): 6 s on 16 vCPUs (AMD EPYC).", "r²SCAN single point with band energies (11 atoms, 64 k-points, bands at 21 k-points): 9 s on 4 vCPUs (AMD EPYC).", "Together these used 8.4 vCPU-minutes."]}}